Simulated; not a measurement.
{"title": "Selective deposition: Ru(tmm)(CO)₃ [tricarbonyl(trimethylenemethane)ruthenium] on a layer of the inhibitor EtI [iodoethane] on bare Ru(0001)", "layer": {"each_molecule_binds_by": "EtI → C₂H₄* + I* + ½ H₂", "molecules_in_the_full_cell": 4, "molecules_per_nm2": 2.5, "note": "The layer is taken as given here, whether or not it would form and last at a process's temperature."}, "notation": "A star marks what is bound to the surface, and an inhibitor's group is written as its formula in square brackets.", "series": [{"series": "Selective deposition: Ru(tmm)(CO)₃ [tricarbonyl(trimethylenemethane)ruthenium] on a layer of EtI [iodoethane] on each surface", "what_changes": "the surface"}, {"series": "Selective deposition: each precursor on a layer of EtI [iodoethane] on bare Ru(0001)", "what_changes": "the precursor"}, {"series": "Selective deposition: Ru(tmm)(CO)₃ [tricarbonyl(trimethylenemethane)ruthenium] on a layer of each inhibitor on bare Ru(0001)", "what_changes": "the inhibitor"}], "method": {"slab": "The slab was cut from the bulk crystal, with 4 atomic layers. The lowest 2 are held at the bulk's places. Its pattern was then repeated in a wider cell. Learned potentials proposed the layer's packing. For this record DFT relaxed all but the 50 held atoms of the slab's 128 (Ru₁₀₀C₈H₁₆I₄), in a periodic cell of 13.49 by 13.49 Å at 120° (1.57 nm²) that is 27.5 Å high. Those atoms and that height are the full layer's.", "dft": "Plane-wave PAW DFT, with a cutoff of 540 eV (around which the plane waves fade out), a 2×2 mesh of k-points shifted from Γ by 0.5 and 0.5 of a step, Gaussian smearing of 0.2 eV and a dipole correction. Each gas is one molecule in a box, at the same cutoff. Structures were converged on r²SCAN+rVV10's own forces, to 0.05 eV/Å, or at worst 0.1, unless a doubt says otherwise, by our optimiser, in which a learned potential only chooses the next point. Each energy is then a single point with a search for lower electronic states, magnetic ones included. The values in optB88-vdW and rev-vdW-DF2 are such single points on r²SCAN+rVV10's structures, and not those methods' own minima or saddles.", "search": "The structures were proposed by the potential PET-MAD (PET-MAD-S 1.6, learned from r²SCAN without spin), with D3(BJ) added. For binding, the whole precursor was dropped on the layer from up to 32 starts, and the lowest were briefly annealed with the layer. A reaction's own start counts as bound too, unless the potential's way in to it has a hump that would hinder it. A lower start behind such a hump is noted, or listed as a reaction if it binds by over 1.8 eV. Each search's energies count from the lowest, in DFT, of a few forms of the layer alone, among them any lower one that it had itself made. These reactions were searched, unless a note says otherwise: up to three sorts with the face itself, at the roomiest places that the layer leaves, and the likeliest of a few sorts of attack on the inhibitor. For each, the precursor was lowered into the layer from up to 32 starts, held with its bonds half made, and annealed. The lowest structures were climbed to saddles, or scanned along those bonds. Where the top was low, the precursor was also drawn back out by stages, to look for a higher point on its way in. DFT then converged the best path's top and its products, but didn't follow the path between them. A saddle has a negative curvature in DFT along the reacting bonds, and may have soft unstable motions besides. Where none was reached, the top is a structure that springs held, without the springs' energy, which can lie above or below the true saddle. Where the way in has a top too, the values are for the one whose free energy at 500 K is estimated to be higher, and each rate takes whichever is higher by its own method and temperature. A second learned potential also annealed some of the best structures, and its structure is used where DFT found that clearly lower. A lower pose or path, or another reaction altogether, may exist.", "warnings": "The optimiser's points go through the program's interface for dynamics, which can warn of a trajectory's energy whenever the search jumps to an unrelated structure. A real change of electronic state at a given structure shows against its single point, and is then listed as a doubt.", "states": "All of these are r²SCAN+rVV10's, unless a key names another method. An atom's number is its place in the cell, and a bonded neighbour is any atom within about 1.3 times the sum of the covalent radii, which at a saddle can be a mere contact. Energies count from the surface before the step, with any arriving gas far away. The dipole is the whole cell's, and is positive where its positive end is on top. The room above a site is the mean distance to the inhibitors' nearest heavy atom from points 1.5, 3 and 4.5 Å above it, each counted up to 6 Å. Positions are those of the precursor and the atoms that hold it, with the vacuum along +z.", "rates": "Rates are by transition-state theory, from each named method's energies on r²SCAN+rVV10's structures, with a value for each temperature. The spread is the range of the methods' logarithms. rev-vdW-DF2 and optB88-vdW are close kin, so their agreement shows little. Gases are ideal, with their translation, rigid rotation, symmetry number and spin. Estimated vibrations come from a rule of ours, which turns a gas's rigid motions into soft vibrations and is fitted to calculated ones, so their prefactors are only typical ones. On 919 calculated states, most of them outside that fit, it misses the free energy's thermal part by 12% on average (about 13-fold in a rate at 280 °C), and by far more with bulky ligands, so it's shifted to match a like calculated state where there is one. For a bulky precursor that is bonded or reacting on an insulator's layer, that shift instead comes from fits of ours to how tightly its structure is held, made on about 4,000 calculated states. With each face left out in turn, they miss those states' thermal part by 5% on average (about threefold in a rate at 250 °C). They're less sure in the most crowded states, and at a top that is no saddle. On a conductor's layer the same fits are used, and are less sure, since they were made on insulators. They're corrected there by half of their mean miss on the clean face, for that precursor or else for others. Every site is taken to cover 0.2 nm², to match the calculated one, to ignore its neighbours and to trap each molecule that strikes it while it's empty. Desorption follows from that by detailed balance. “At once” marks a constant over kT/h, about 10¹³ s⁻¹, where this theory fails and no spread is given. A reaction's rate is how fast an unreacted site is converted for good, if that were its only reaction. A product can fall back until its by-product leaves, or until a further step uses it up, which is assumed to take a second. Only the time that a site spends unreacted is counted, so a rate can exceed that step's. An H atom that splits off an arriving molecule on a metal is assumed not to return. The rate includes the wait for a molecule, so it can't exceed the collisions, and methods that all reach that limit may still differ on the barrier. Tunnelling, other conformers and a weakly bound molecule's free gliding are left out, so the spread isn't the whole error. These are single steps on an ideal face, and not rates of growth."}, "known_errors": ["This method's transition states missed our check against measurements: r²SCAN+rVV10 put 18 of 19, mostly of small molecules on silicon and metals, lower against the gas than experiments do, and was off by 0.38 eV on average (76% of their mean size, or 3.7 decades in a rate at 250 °C), and rev-vdW-DF2 by 0.30 eV (59%). A second check judged r²SCAN+rVV10's mean errors by pass marks that we fixed beforehand. Its measurements are mostly of small molecules, and its desorptions mostly of weakly bound ones, near 200 K. The 55 free-energy barriers to desorption from metals were 22% off, mostly too high, which passes, but is no better than guessing one value for all (rev-vdW-DF2 was 30% off, mostly too low, and misses). Without Au and Ag r²SCAN+rVV10's error is 32%, which would miss. The 31 on bare oxides and graphite were 18% off, which passes (rev-vdW-DF2 was 29% off, and misses). The 20 prefactors of desorption were 1.5 decades off, mostly too high, which only just passes, but is no better than guessing one value for all. The 16 free-energy barriers to a first reaction on metals were 26% off, mostly too low, which misses (rev-vdW-DF2 was 26% off, mostly too low, and misses). The 14 free-energy barriers to a layer's decomposition on metals were 51% off, mostly too high, which misses, and is no better than guessing one value for all (rev-vdW-DF2 was 50% off, and misses). The worst was four times too high, in a perfect layer that left its fragments no free site, and 3 more layers gave no value. The 10 chances that a precursor reacts at a collision were 4.2 decades off, too high in 8, which misses, and is no better than guessing one value for all (rev-vdW-DF2 was 4.0 decades off, too high in 8, and misses). About half of those references are our estimates from the dose that saturates a face, whereas the calculation is for its best site. The 12 chances that H₂ or CH₄ reacts at a collision with a metal were 1.6 decades off, too high in 12, which passes (rev-vdW-DF2 was 1.0 decades off, too high in 10, and passes). The 43 full layers' densities were 27% off, which misses. On metals the outcome was right for 42 of 43 molecules that react on heating, and 18 of 27 that leave whole, which misses. Another 5 of its slowest cases hadn't ended. No rate was checked for a precursor of Mo, Ru or Hf, on a native oxide, or for any precursor on a layer.", "The layer is one packing in a small periodic cell, on an ideal slab, and a missing molecule repeats in every cell. A real layer has a range of gaps, and boundaries and dirt, and can spread aside to make room. A co-reactant can also change it, as by hydrolysing a silane's remaining ligands. So these numbers don't say whether a real film grows. No barrier in a layer has been checked against a measurement.", "Forty cases on layers were searched again, from another seed and with twice the effort. In r²SCAN+rVV10, 76 bound states moved by 0.06 eV on average (5% of the binding), and three were lower by 0.2 to 0.9 eV. 126 reactions' tops moved by 0.15 eV (13% of their mean distance from the gas's level): 12 were lower by 0.2 to 1.3 eV, and 14 higher by 0.2 to 1.0. So the fastest rate at 250 °C moved over a hundredfold on 17 of 75 faces. Both searches share their potentials and their rules for sites, and can miss the same path.", "Outside the rates, energies are electronic ones, extrapolated to no smearing, with no zero-point, thermal or entropy terms and no spin–orbit coupling. They hold for this slab and coverage, and the slab's size wasn't varied for this case.", "These are calculated steps on ideal slabs, and no forecast of whether or where a film grows, even where the methods agree. A rule that we built on such steps called 22 of 50 published cases of selective deposition rightly (44%), where always saying “no selectivity” gets 25."], "on_the_full_layer": {"the_layer_alone": {"room_above_the_roomiest_site_Å": 3.0, "work_function_eV": 3.94, "dipole_e_Å": 1.01}, "binding": {"value": {"quantity": "adsorption energy of the whole precursor, which is negative where it binds", "eV": {"r²SCAN+rVV10": -0.68, "optB88-vdW": -0.72, "rev-vdW-DF2": -0.54}, "agreement": "The slab's 3 methods with dispersion agree on the sign, and span 0.18 eV, or 26% of r²SCAN+rVV10's value."}, "held_by": "no bond or hydrogen bond, going by distances", "shortest_distances_Å": {"its H to an inhibitor's H": 2.26}, "height_of_its_Ru_above_the_undisturbed_layer's_highest_heavy_atom_Å": 3.4, "bader_charge_of_the_bound_molecule_e": -0.05}, "reactions": [{"sort": "scission of its Ru–CO bond", "equation": "Ru(tmm)(CO)₃ → Ru(tmm)(CO)₂* + CO*"}, {"sort": "scission of one of its C–H bonds", "equation": "Ru(tmm)(CO)₃ → C₇H₅O₃Ru* + H*, by C–H scission", "outcome": "DFT converged a saddle. On the way in between the inhibitors, the potential found no hump that lay above both its own top of the reaction and a level 1.1 eV under the gas.", "doubts": ["Some of these results are doubtful; see the notes after them."], "values": [{"quantity": "energy of the saddle, from the layer and the gas apart", "eV": {"r²SCAN+rVV10": 0.64, "optB88-vdW": 0.75, "rev-vdW-DF2": 0.79}, "agreement": "The slab's 3 methods with dispersion agree on the sign, and span 0.15 eV, or 23% of r²SCAN+rVV10's value."}, {"quantity": "barrier, from the bound precursor to the saddle", "eV": {"r²SCAN+rVV10": 1.33, "optB88-vdW": 1.47, "rev-vdW-DF2": 1.33}, "agreement": "The slab's 3 methods with dispersion span 0.14 eV, or 11% of r²SCAN+rVV10's value."}, {"quantity": "that top less the same reaction's on the clean face, each from its own reactants apart, in its own cell and at its own best site, which needn't be the same one", "eV": {"r²SCAN+rVV10": 4.55, "optB88-vdW": 3.65, "rev-vdW-DF2": 4.06}, "agreement": "The slab's 3 methods with dispersion agree on the sign, and span 0.90 eV, or 20% of r²SCAN+rVV10's value."}, {"quantity": "reaction energy with all the products on the surface, from the layer and the gas apart", "eV": {"r²SCAN+rVV10": 0.01, "optB88-vdW": 0.21, "rev-vdW-DF2": 0.25}, "agreement": "The slab's 3 methods with dispersion agree on the sign, and span 0.24 eV."}], "states": [{"state": "the reaction's top", "energy_eV": 0.64, "lengths_Å": {"C130–H134": 1.48, "H134–Ru81": 1.65, "C130–Ru81": 2.09}, "height_of_its_Ru_above_the_undisturbed_layer's_highest_heavy_atom_Å": 2.4, "bonded_neighbours_Å": {"Ru81": "H134 1.65, C130 2.09, 9 Ru at 2.61 to 2.75", "C130": "H135 1.21, C131 1.47, Ru81 2.09, Ru85 2.24, Ru90 2.26", "H134": "Ru81 1.65"}, "bader_charges_e": {"Ru81": 0.11, "C130": -0.37, "H134": -0.02}, "work_function_eV": 4.42, "dipole_e_Å": 0.58}, {"state": "the products on the surface", "energy_eV": 0.01, "lengths_Å": {"C130–H134": 2.94, "H134–Ru81": 1.77, "C130–Ru81": 2.03}, "height_of_its_Ru_above_the_undisturbed_layer's_highest_heavy_atom_Å": 2.1, "bonded_neighbours_Å": {"Ru81": "H134 1.77, C130 2.03, 9 Ru at 2.61 to 2.75", "C130": "H135 1.29, C131 1.48, Ru81 2.03, Ru90 2.13, Ru85 2.15", "H134": "Ru81 1.77, Ru77 1.92, Ru82 1.94"}, "bader_charges_e": {"Ru81": 0.21, "C130": -0.45, "H134": -0.27}, "work_function_eV": 3.99, "dipole_e_Å": 0.97}], "positions_Å": {"the reaction's top": "Ru81 10.76 3.09 12.38; Ru85 13.46 3.12 12.31; Ru90 12.13 5.44 12.45; Ru129 11.88 2.71 16.93; C130 12.02 3.72 13.92; C131 11.90 4.21 15.30; C132 13.04 4.40 16.15; C133 10.65 4.29 15.99; H134 10.86 2.81 14.00; H135 13.01 3.03 14.03; H136 12.99 5.22 16.86; H137 14.03 4.22 15.75; H138 10.52 5.10 16.70; H139 9.76 3.99 15.46; C140 13.36 1.52 17.24; O141 14.27 0.84 17.41; C142 10.46 1.43 17.12; O143 9.57 0.71 17.24; C144 11.76 3.44 18.65; O145 11.70 3.89 19.70"}, "notes_on_the_results": {"doubts": ["Its saddle wasn't followed down to the reactants and the products."]}}], "not_searched": ["No attack on the inhibitor was searched, since none of the usual sorts suits it and this precursor."], "rates": {"celsius": [150, 250, 350], "gas_pressure_Pa": 10, "log10_collisions_with_a_site_per_second": [4.2, 4.2, 4.1], "the_whole_molecule": {"vibrations": "estimated", "entropy_of_adsorption_J_per_mol_K_at_250_C_and_1_bar": -184, "desorption": {"log10_prefactor_per_second_at_250_C": 17.6, "arrhenius_activation_energy_eV_at_250_C": {"r²SCAN+rVV10": 0.57, "optB88-vdW": 0.61}, "log10_rate_constant_per_second": {"r²SCAN+rVV10": [10.7, 12.1, 12.9], "rev-vdW-DF2": [12.4, "at once", "at once"], "optB88-vdW": [10.3, 11.7, 12.6], "spread": [2.1, null, null]}}, "log10_share_of_sites_taken_if_it_did_not_react": {"r²SCAN+rVV10": [-6.5, -7.9, -8.8], "rev-vdW-DF2": [-8.2, -9.3, -9.9], "optB88-vdW": [-6.1, -7.5, -8.5], "spread": [2.1, 1.8, 1.4]}}, "reactions": [{"equation": "Ru(tmm)(CO)₃ → Ru(tmm)(CO)₂* + CO*"}, {"equation": "Ru(tmm)(CO)₃ → C₇H₅O₃Ru* + H*, by C–H scission", "note": "By r²SCAN+rVV10 at 150 °C its H could return within a second, so its rate holds only if that H is carried off.", "vibrations": "estimated", "over_its_transition_state_from_the_bound_molecule": {"log10_prefactor_per_second_at_250_C": 11.9, "arrhenius_activation_energy_eV_at_250_C": {"r²SCAN+rVV10": 1.06, "rev-vdW-DF2": 1.07, "optB88-vdW": 1.21}, "log10_rate_constant_per_second": {"r²SCAN+rVV10": [-0.7, 1.7, 3.3], "rev-vdW-DF2": [-0.8, 1.6, 3.3], "optB88-vdW": [-2.5, 0.2, 2.1], "spread": [1.8, 1.5, 1.2]}}, "log10_reverse_rate_constant_per_second": {"r²SCAN+rVV10": [5.3, 6.7, 7.7], "rev-vdW-DF2": [6.4, 7.6, 8.5], "optB88-vdW": [6.3, 7.5, 8.4], "spread": [1.1, 0.9, 0.8]}, "log10_chance_that_a_colliding_molecule_reacts_before_it_leaves": {"r²SCAN+rVV10": [-11.5, -10.4, -9.6], "rev-vdW-DF2": [-13.2, -11.8, -10.8], "optB88-vdW": [-12.8, -11.5, -10.5], "spread": [1.7, 1.4, 1.2]}, "log10_rate_per_site_per_second_if_it_were_the_only_reaction": {"r²SCAN+rVV10": [-7.2, -6.2, -5.5], "rev-vdW-DF2": [-9.0, -7.7, -6.7], "optB88-vdW": [-8.6, -7.3, -6.4], "spread": [1.8, 1.5, 1.2]}}]}}, "on_the_layer_with_one_molecule_missing": {"the_layer_alone": {"room_above_the_roomiest_site_Å": 4.3, "work_function_eV": 4.08, "dipole_e_Å": 0.91}, "binding": {"doubts": ["Some of these results are doubtful; see the notes after them."], "value": {"quantity": "adsorption energy of the whole precursor, which is negative where it binds", "eV": {"r²SCAN+rVV10": -3.47, "optB88-vdW": -2.72, "rev-vdW-DF2": -2.89}, "agreement": "The slab's 3 methods with dispersion agree on the sign, and span 0.75 eV, or 22% of r²SCAN+rVV10's value."}, "held_by": "bonding of its C to the face's Ru, bonding of its O to the face's Ru and bonding of its Ru to the face's Ru", "shortest_distances_Å": {"its C to the face's Ru": 2.18}, "height_of_its_Ru_above_the_undisturbed_layer's_highest_heavy_atom_Å": 0.1, "bader_charge_of_the_bound_molecule_e": -1.33, "notes_on_the_results": {"doubts": ["The search moved inhibitors by up to 1.5 Å across the face, and the energies include that. No barrier to those moves was calculated, so the layer may block more than this shows."]}}, "reactions": [{"sort": "scission of its Ru–CO bond", "equation": "Ru(tmm)(CO)₃ → Ru(tmm)(CO)₂* + CO*"}], "not_searched": ["No further reaction was searched, since in the learned potential the precursor reacts freely with the face itself."], "note_on_the_rates": "The bound precursor hardly leaves at these temperatures, so its metal is taken up however slowly it then reacts.", "rates": {"celsius": [150, 250, 350], "gas_pressure_Pa": 10, "log10_collisions_with_a_site_per_second": [4.2, 4.2, 4.1], "the_whole_molecule": {"vibrations": "estimated", "entropy_of_adsorption_J_per_mol_K_at_250_C_and_1_bar": -217, "desorption": {"log10_prefactor_per_second_at_250_C": 19.3, "arrhenius_activation_energy_eV_at_250_C": {"r²SCAN+rVV10": 3.44, "rev-vdW-DF2": 2.87, "optB88-vdW": 2.69}, "log10_rate_constant_per_second": {"r²SCAN+rVV10": [-21.7, -13.9, -8.6], "rev-vdW-DF2": [-14.8, -8.3, -3.9], "optB88-vdW": [-12.8, -6.6, -2.5], "spread": [8.9, 7.3, 6.1]}}, "log10_share_of_sites_taken_if_it_did_not_react": {"r²SCAN+rVV10": [0.0, 0.0, 0.0], "rev-vdW-DF2": [0.0, 0.0, 0.0], "optB88-vdW": [0.0, 0.0, 0.0], "spread": [0.0, 0.0, 0.0]}}, "reactions": [{"equation": "Ru(tmm)(CO)₃ → Ru(tmm)(CO)₂* + CO*"}]}}, "run_times": ["annealing of the layer with the learned potential PET-MAD and D3(BJ), 2 runs (121 to 128 atoms): 439 to 503 s each on 16 vCPUs (AMD EPYC).", "search for the precursor's poses on the layer with the learned potential PET-MAD and D3(BJ), 2 runs (138 to 145 atoms): 590 to 737 s each on 16 vCPUs (AMD EPYC, Intel Xeon).", "search for the precursor's reaction in the layer with the learned potential PET-MAD and D3(BJ), 3 runs (138 to 145 atoms): 2,186 to 3,579 s each on 16 vCPUs (AMD EPYC, Intel Xeon).", "r²SCAN+rVV10 relaxation of a molecule in the DFT code, with the learned potential PET-MAD choosing the steps (17 atoms): 42 s on 8 vCPUs (AMD EPYC).", "r²SCAN+rVV10 single point of a molecule in the DFT code, with a search for lower electronic states (17 atoms): 45 s on 8 vCPUs (AMD EPYC).", "r²SCAN+rVV10 relaxation, with the learned potential PET-MAD choosing the steps, 15 runs (121 to 145 atoms): 69 to 1,594 s each on 16 vCPUs (AMD EPYC, Intel Xeon).", "anneals by molecular dynamics, and relaxations with a learned potential, and not DFT, 8 runs (138 to 145 atoms): 47 to 215 s each on one shared H100.", "r²SCAN+rVV10 single point, with a search for lower electronic states, 11 runs (121 to 145 atoms): 1,613 to 6,120 s each on 16 vCPUs (AMD EPYC, Intel Xeon).", "r²SCAN+rVV10 search for a saddle in the DFT code, with the learned potential PET-MAD choosing the steps, 6 runs (138 to 145 atoms): 385 to 2,421 s each on 16 vCPUs (AMD EPYC, Intel Xeon).", "r²SCAN+rVV10 held relaxation, with the learned potential PET-MAD choosing the steps (145 atoms): 1,090 s on 16 vCPUs (Intel Xeon).", "rev-vdW-DF2 single point, with a search for lower electronic states, 11 runs (121 to 145 atoms): 566 to 3,416 s each on 16 vCPUs (AMD EPYC, Intel Xeon).", "optB88-vdW single point, with a search for lower electronic states, 11 runs (121 to 145 atoms): 1,039 to 2,842 s each on 16 vCPUs (AMD EPYC, Intel Xeon).", "rev-vdW-DF2 single point of a molecule in the DFT code, with a search for lower electronic states (17 atoms): 36 s on 8 vCPUs (AMD EPYC).", "optB88-vdW single point of a molecule in the DFT code, with a search for lower electronic states (17 atoms): 38 s on 8 vCPUs (AMD EPYC)."]}